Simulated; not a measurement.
{"subject": "A step of wet etching: the Si–N bond of Si(OH)₃–NHSiH₃, attacked in water by OH⁻ with N(CH₃)₄⁺, with 3 further water molecules", "context": "The cluster is a free molecule that stands for one site of silicon nitride, with no lattice to hold it. The etchant is met in concentrated TMAH. Clusters and etchants are crossed systematically, so this needn't be a workable etch, and one step's rate isn't a film's etch rate.", "cluster_smiles": "O[Si:1](O)(O)[NH:2][SiH3]", "etchant_smiles": "[OH-:3].C[N+](C)(C)C", "numbered_atoms": "1 is the centre, 2 leaves it, and 3 or an atom like it attacks. Protons on N, O, S and halogens are free to move, so the names are of the starting forms.", "total_charge": 0, "method": {"search": "A learned potential (OrbMol-v2), with a correction for the solvent that we fitted to DFT, searched at random for the complexes, intermediates and saddles, with protons passing directly or by way of the other molecules. It kept only paths on which the named etchant breaks the named bond, though a water may bind the centre too, and which leave the cluster's other bonds whole. So an attack by another of the molecules, on another bond or on a capping group may be faster. Most of that search ran on a quicker network that we taught to copy the potential, which then refined the lowest. All structures are closed shells, so no path by way of radicals, or of the solid's own electrons and holes, was searched.", "structures_and_vibrations": "B3LYP-D4 in PySCF, in a C-PCM continuum of water with SMD's radii (but at least 2 Å for metals), then converged the lowest candidates, followed each saddle downhill to both its ends by relaxations in short steps, and gave the vibrations, by differences of its forces. Its basis is def2-SVP on H to F, and def2-TZVP on heavier atoms without the main groups' f functions, with diffuse functions on N, chalcogens and halogens. Every structure, vibration and energy here is from DFT or beyond. ", "energies": "Final energies are single points by PySCF, in the def2-TZVPD basis with density fitting, in SMD's continuum of water at 25 °C, with SMD18's radii for Br and I and at least 2 Å for each metal. Elements past Kr have def2's scalar-relativistic core potentials, and there is no other relativity, no spin–orbit coupling and no counterpoise correction. The second continuum is C-PCM, with 1.2 times the van der Waals radii (1.32 Å for H, and at least 2.4 Å for metals) and no surface tensions. The values in a vacuum are on the same structures. There most ions with two or more negative charges don't bind their last electrons, which only the basis holds in. CCSD(T) is a composite estimate of its basis limit in a vacuum, with ωB97M-V's solvation energy added: Hartree–Fock in quadruple zeta, MP2's correlation extrapolated from triple and quadruple zeta (both by PySCF), and Psi4's DLPNO-CCSD(T) less its local MP2 in triple zeta, with its normal cut-offs, but for a tight one on pairs and looser ones on triples. The bases are jun-cc-pV(n+d)Z for H, B to F and Al to Cl, cc-pwCVnZ for the d block, and aug-cc-pwCVnZ less its highest diffuse shell for the heavier p block, with core potentials from Cu on. The d block's outer cores and the heavier p block's d shells are correlated, and other cores are frozen. On 14 small reactions of ours, the local approximation was 0.014 eV (0.6% of their mean size) from canonical CCSD(T) on average, and at most 0.04 eV (3%), and bound every complex a little too weakly.", "charges_and_bond_orders": "Charges, Wiberg's bond orders (both in intrinsic atomic orbitals) and frontier levels are ωB97M-V's in SMD. Atoms are numbered by their lines in that point's own structure, and angles are in degrees.", "free_energies": "A free energy adds to each method's energy the zero-point and thermal terms of a rigid rotor and harmonic oscillator, with Grimme's free-rotor entropy for soft modes, at 1 mol/L. Each state is the lowest arrangement that was found for it, with no symmetry number or entropy of conformers, so values are for one bond. Changes of conformer and of hydrogen bonds, the moves of protons away from an intermediate's centre or within the reactants' and products' complexes, and a metal's uptake of water are all taken to be fast.", "barriers_and_rates": "The barrier is the largest rise in free energy along the path, from the separate reactants, their complex, or any intermediate that is reached before that rise's top. B3LYP-D4, with estimated thermal terms, judges which minima off the path are so reached. But where such a minimum seemed deep enough to raise the barrier, and its way in lay within about 30 kJ/mol of that top, ωB97M-V at 25 °C settles it for all methods. Every method's barrier is along the path that is lowest by ωB97M-V, which needn't be its own lowest. Rates are Eyring's, with no tunnelling or recrossing. The continuum is that of pure water at 25 °C at every temperature, which is a rough stand-in for a hot or concentrated bath, and its own entropy is counted in the energy. Bringing molecules together costs a gas's entropy here, so a barrier from the separate reactants probably grows too fast with temperature, by roughly 15 kJ/mol in 100 K, and these rates give no reliable activation energy."}, "known_errors": "These calculations missed their check against measurements, in every method. On 31 measured rates of molecules in water, ωB97M-V's barriers are 13 kJ/mol (17%) off on average, which is over a hundredfold in rate. It orders 49 of 53 clearly different pairs of molecules' rates rightly, but its differences are about as far off as the measured ones are large. Against 19 etch rates of Si, Ge and their compounds, each taken as one site's barrier, it's 27 kJ/mol (30%) off, and orders only 16 of 21 clear pairs rightly, so it doesn't predict selectivities. Its 22 activation energies are 30 kJ/mol (51%) too low on average. No molecule tested an oxidation, fluoride's attack on Si, or any bond of Si or Ge but Si–O, and nothing tested HfO₂, ZrO₂, a low-k film or any III–V compound but AlN. For Si–N bonds, ωB97M-V's barriers are 38 kJ/mol (40%) too low on average against six etch rates of silicon nitride, and they wrongly make it faster than silica in dilute HF. Water's own path also runs in such a bath, so a barrier above water's doesn't mean that this etchant slows the step. In our own tests, three new searches in place of the one, with an earlier and less thorough way of following them up, moved 102 barriers by 4 kJ/mol (6%) on average, 13 of them by over 10, and by at most 26. Converging and vibrating the structures again in a triple-zeta basis on every atom moved 21 smaller cases' barriers by 1.2 kJ/mol (1.4%) on average, and by at most 4. The forces leave out the grid's response. Adding it, on a finer grid, moved 34 structures' free energies by 0.3 kJ/mol on average (0.4% of a typical barrier), and by at most 3.", "separate_reactants": {"about": "The zero of every level is the cluster alone at 1 mol/L, and the etchant together with its waters at 1 mol/L, each in the continuum. That leaves out the coming together of C₄H₁₂N⁺ and OH⁻ from a dilute bath, whose free energy is +6 kJ/mol by ωB97M-V at 1 mol/L, from three waters round each.", "cluster": {"centre": "Si2", "centre's_charge": 1.91, "centre's_neighbours": [{"atoms": "Si2–N5", "group": "NH(Si), which leaves", "length_ang": 1.702, "bond_order": 0.78, "charge": -1.22, "hydrogen_bonds_accepted": 0}, {"atoms": "Si2–O1", "group": "OH", "length_ang": 1.643, "bond_order": 0.74, "charge": -0.91, "hydrogen_bonds_accepted": 0, "angle_from_the_leaving_atom": 114}, {"atoms": "Si2–O3", "group": "OH", "length_ang": 1.643, "bond_order": 0.74, "charge": -0.91, "hydrogen_bonds_accepted": 0, "angle_from_the_leaving_atom": 103}, {"atoms": "Si2–O4", "group": "OH", "length_ang": 1.643, "bond_order": 0.74, "charge": -0.91, "hydrogen_bonds_accepted": 0, "angle_from_the_leaving_atom": 115}], "highest_filled_eV": -9.897, "lowest_empty_eV": 0.642}, "etchant_with_its_waters": {"molecules": "C₄H₁₂N⁺ + OH⁻ + 3 H₂O", "highest_filled_eV": -9.823}}, "mechanism": "associative: the centre takes a new group, and the bond breaks afterwards", "lowest_path_found": [{"point": "the reactants' complex", "molecules": "Si₂H₆NO₃⁻ + C₄H₁₂N⁺ + 4 H₂O", "free_energy_at_25_C_kJ_per_mol": {"ωB97M-V": -20.1, "PBE0-D3(BJ)": -23.2, "r²SCAN-D4": -25.3, "LC-ωPBE-D3(BJ)": -16.6, "ωB97M-V in C-PCM": -33.2}, "energy_without_thermal_terms_by_ωB97M-V_kJ_per_mol": -85.5, "centre": "Si2", "centre's_charge": 1.82, "centre's_neighbours": [{"atoms": "Si2–N5", "group": "NH(Si), which leaves", "length_ang": 1.736, "bond_order": 0.71, "charge": -1.21, "hydrogen_bonds_accepted": 0}, {"atoms": "Si2–O1", "group": "OH", "length_ang": 1.659, "bond_order": 0.72, "charge": -0.95, "hydrogen_bonds_accepted": 0, "angle_from_the_leaving_atom": 110}, {"atoms": "Si2–O3", "group": "OH", "length_ang": 1.659, "bond_order": 0.72, "charge": -0.95, "hydrogen_bonds_accepted": 0, "angle_from_the_leaving_atom": 110}, {"atoms": "Si2–O4", "group": "O", "length_ang": 1.596, "bond_order": 0.91, "charge": -1.07, "hydrogen_bonds_accepted": 2, "angle_from_the_leaving_atom": 107}], "imaginary_modes_counted_as_real_per_cm": ["15i"]}, {"point": "saddle 1", "what": "Between the two ends of its descents, Si2–O14 forms.", "unstable_mode_per_cm": "165i", "that_mode_mostly_changes": ["Si2–O14"], "free_energy_at_25_C_kJ_per_mol": {"ωB97M-V": 29.9, "PBE0-D3(BJ)": 34.6, "r²SCAN-D4": 30.2, "LC-ωPBE-D3(BJ)": 35.1, "ωB97M-V in C-PCM": 26.6}, "energy_without_thermal_terms_by_ωB97M-V_kJ_per_mol": -41.6, "centre": "Si2", "centre's_charge": 1.85, "centre's_neighbours": [{"atoms": "Si2–N5", "group": "NH(Si), which leaves", "length_ang": 1.714, "bond_order": 0.75, "charge": -1.19, "hydrogen_bonds_accepted": 0}, {"atoms": "Si2–O1", "group": "OH", "length_ang": 1.676, "bond_order": 0.67, "charge": -0.93, "hydrogen_bonds_accepted": 0, "angle_from_the_leaving_atom": 98}, {"atoms": "Si2–O3", "group": "OH", "length_ang": 1.663, "bond_order": 0.72, "charge": -0.92, "hydrogen_bonds_accepted": 0, "angle_from_the_leaving_atom": 119}, {"atoms": "Si2–O4", "group": "OH", "length_ang": 1.661, "bond_order": 0.72, "charge": -0.92, "hydrogen_bonds_accepted": 0, "angle_from_the_leaving_atom": 118}, {"atoms": "Si2–O14", "group": "OH", "length_ang": 2.443, "bond_order": 0.19, "charge": -0.91, "hydrogen_bonds_accepted": 2, "angle_from_the_leaving_atom": 81}]}, {"point": "intermediate 1", "what": "an adduct", "molecules": "Si₂H₈NO₄⁻ + C₄H₁₂N⁺ + 3 H₂O", "free_energy_at_25_C_kJ_per_mol": {"ωB97M-V": -1.1, "PBE0-D3(BJ)": 5.5, "r²SCAN-D4": 4.0, "LC-ωPBE-D3(BJ)": 2.5, "ωB97M-V in C-PCM": 1.2}, "energy_without_thermal_terms_by_ωB97M-V_kJ_per_mol": -82.1, "centre": "Si2", "centre's_charge": 1.81, "centre's_neighbours": [{"atoms": "Si2–N5", "group": "NH(Si), which leaves", "length_ang": 1.744, "bond_order": 0.72, "charge": -1.18, "hydrogen_bonds_accepted": 0}, {"atoms": "Si2–O1", "group": "OH", "length_ang": 1.702, "bond_order": 0.68, "charge": -0.93, "hydrogen_bonds_accepted": 0, "angle_from_the_leaving_atom": 122}, {"atoms": "Si2–O3", "group": "OH", "length_ang": 1.786, "bond_order": 0.54, "charge": -0.91, "hydrogen_bonds_accepted": 1, "angle_from_the_leaving_atom": 90}, {"atoms": "Si2–O4", "group": "OH", "length_ang": 1.709, "bond_order": 0.65, "charge": -0.89, "hydrogen_bonds_accepted": 1, "angle_from_the_leaving_atom": 122}, {"atoms": "Si2–O7", "group": "OH", "length_ang": 1.794, "bond_order": 0.51, "charge": -0.89, "hydrogen_bonds_accepted": 1, "angle_from_the_leaving_atom": 88}]}, {"point": "saddle 2", "what": "Between the two ends of its descents, H36 moves from O13 to N5.", "unstable_mode_per_cm": "1075i", "that_mode_mostly_changes": ["O13–H36", "N5–H36"], "free_energy_at_25_C_kJ_per_mol": {"ωB97M-V": 39.1, "PBE0-D3(BJ)": 39.0, "r²SCAN-D4": 29.7, "LC-ωPBE-D3(BJ)": 41.7, "ωB97M-V in C-PCM": 33.2}, "energy_without_thermal_terms_by_ωB97M-V_kJ_per_mol": -35.7, "centre": "Si2", "centre's_charge": 1.82, "centre's_neighbours": [{"atoms": "Si2–N5", "group": "NH(Si), which leaves", "length_ang": 1.932, "bond_order": 0.49, "charge": -1.05, "hydrogen_bonds_accepted": 1}, {"atoms": "Si2–O1", "group": "OH", "length_ang": 1.675, "bond_order": 0.7, "charge": -0.94, "hydrogen_bonds_accepted": 0, "angle_from_the_leaving_atom": 92}, {"atoms": "Si2–O3", "group": "OH", "length_ang": 1.701, "bond_order": 0.65, "charge": -0.89, "hydrogen_bonds_accepted": 1, "angle_from_the_leaving_atom": 87}, {"atoms": "Si2–O4", "group": "OH", "length_ang": 1.697, "bond_order": 0.67, "charge": -0.92, "hydrogen_bonds_accepted": 0, "angle_from_the_leaving_atom": 88}, {"atoms": "Si2–O15", "group": "OH", "length_ang": 1.767, "bond_order": 0.58, "charge": -0.96, "hydrogen_bonds_accepted": 0, "angle_from_the_leaving_atom": 176}], "other_changing_bonds": [{"atoms": "N5–H36", "length_ang": 1.291, "bond_order": 0.44}, {"atoms": "O13–H36", "length_ang": 1.236, "bond_order": 0.41}]}, {"point": "intermediate 2", "what": "an adduct", "molecules": "Si₂H₉NO₄ + C₄H₁₂N⁺ + OH⁻ + 2 H₂O", "free_energy_at_25_C_kJ_per_mol": {"ωB97M-V": 28.0, "PBE0-D3(BJ)": 31.7, "r²SCAN-D4": 25.8, "LC-ωPBE-D3(BJ)": 30.7, "ωB97M-V in C-PCM": 25.3}, "energy_without_thermal_terms_by_ωB97M-V_kJ_per_mol": -49.1, "centre": "Si2", "centre's_charge": 1.85, "centre's_neighbours": [{"atoms": "Si2–N5", "group": "NH₂(Si), which leaves", "length_ang": 2.074, "bond_order": 0.36, "charge": -0.94, "hydrogen_bonds_accepted": 0}, {"atoms": "Si2–O1", "group": "OH", "length_ang": 1.728, "bond_order": 0.63, "charge": -0.95, "hydrogen_bonds_accepted": 0, "angle_from_the_leaving_atom": 175}, {"atoms": "Si2–O3", "group": "OH", "length_ang": 1.679, "bond_order": 0.69, "charge": -0.93, "hydrogen_bonds_accepted": 0, "angle_from_the_leaving_atom": 83}, {"atoms": "Si2–O4", "group": "OH", "length_ang": 1.655, "bond_order": 0.74, "charge": -0.96, "hydrogen_bonds_accepted": 0, "angle_from_the_leaving_atom": 88}, {"atoms": "Si2–O7", "group": "OH", "length_ang": 1.691, "bond_order": 0.66, "charge": -0.89, "hydrogen_bonds_accepted": 1, "angle_from_the_leaving_atom": 83}], "imaginary_modes_counted_as_real_per_cm": ["10i"]}, {"point": "saddle 3", "what": "Between the two ends of its descents, Si2–N5 breaks and H18 moves from O4 to O15.", "unstable_mode_per_cm": "174i", "that_mode_mostly_changes": ["Si2–N5"], "free_energy_at_25_C_kJ_per_mol": {"ωB97M-V": 24.4, "PBE0-D3(BJ)": 29.4, "r²SCAN-D4": 22.0, "LC-ωPBE-D3(BJ)": 30.1, "ωB97M-V in C-PCM": 21.4}, "energy_without_thermal_terms_by_ωB97M-V_kJ_per_mol": -45.0, "note": "By ωB97M-V, with the thermal terms, it lies under a neighbouring minimum, and so is no barrier from that side.", "centre": "Si2", "centre's_charge": 1.87, "centre's_neighbours": [{"atoms": "Si2–N5", "group": "NH₂(Si), which leaves", "length_ang": 2.379, "bond_order": 0.21, "charge": -0.96, "hydrogen_bonds_accepted": 0}, {"atoms": "Si2–O1", "group": "OH", "length_ang": 1.698, "bond_order": 0.66, "charge": -0.94, "hydrogen_bonds_accepted": 0, "angle_from_the_leaving_atom": 174}, {"atoms": "Si2–O3", "group": "OH", "length_ang": 1.664, "bond_order": 0.71, "charge": -0.92, "hydrogen_bonds_accepted": 0, "angle_from_the_leaving_atom": 79}, {"atoms": "Si2–O4", "group": "OH", "length_ang": 1.628, "bond_order": 0.8, "charge": -0.96, "hydrogen_bonds_accepted": 0, "angle_from_the_leaving_atom": 84}, {"atoms": "Si2–O7", "group": "OH", "length_ang": 1.675, "bond_order": 0.68, "charge": -0.89, "hydrogen_bonds_accepted": 1, "angle_from_the_leaving_atom": 79}], "other_changing_bonds": [{"atoms": "O4–H18", "length_ang": 1.033, "bond_order": 0.64}, {"atoms": "O15–H18", "length_ang": 1.512, "bond_order": 0.21}], "other_imaginary_modes_counted_as_real_per_cm": ["8i"]}, {"point": "the products' complex", "molecules": "SiH₃O₄⁻ + C₄H₁₂N⁺ + SiH₅N + 3 H₂O", "free_energy_at_25_C_kJ_per_mol": {"ωB97M-V": -43.4, "PBE0-D3(BJ)": -43.9, "r²SCAN-D4": -49.1, "LC-ωPBE-D3(BJ)": -37.1, "ωB97M-V in C-PCM": -51.2}, "energy_without_thermal_terms_by_ωB97M-V_kJ_per_mol": -111.0, "centre": "Si2", "centre's_charge": 1.86, "centre's_neighbours": [{"atoms": "Si2–N5", "group": "NH₂(Si), which leaves", "length_ang": 3.726, "bond_order": 0, "charge": -1.01, "hydrogen_bonds_accepted": 1}, {"atoms": "Si2–O1", "group": "O", "length_ang": 1.587, "bond_order": 0.94, "charge": -1.08, "hydrogen_bonds_accepted": 2}, {"atoms": "Si2–O3", "group": "OH", "length_ang": 1.652, "bond_order": 0.73, "charge": -0.95, "hydrogen_bonds_accepted": 0}, {"atoms": "Si2–O4", "group": "OH", "length_ang": 1.656, "bond_order": 0.72, "charge": -0.95, "hydrogen_bonds_accepted": 0}, {"atoms": "Si2–O15", "group": "OH", "length_ang": 1.674, "bond_order": 0.67, "charge": -0.94, "hydrogen_bonds_accepted": 0}]}], "barrier": {"at_25_C_kJ_per_mol": {"ωB97M-V": 59.2, "PBE0-D3(BJ)": 62.2, "r²SCAN-D4": 55.5, "LC-ωPBE-D3(BJ)": 58.3, "ωB97M-V in C-PCM": 66.4}, "range_over_the_methods_kJ_per_mol": 10.9, "that_range_as_percent_of_ωB97M-V's_barrier": 18, "by_ωB97M-V_it_runs": "from the reactants' complex to saddle 2", "its_parts_by_ωB97M-V_kJ_per_mol": {"energy_in_a_vacuum": 51.3, "the_continuum": -1.5, "zero_point_energy": -1.7, "thermal_enthalpy": -6.3, "minus_T_times_entropy": 17.4}, "the_same_rise_by_the_structures'_B3LYP-D4_kJ_per_mol": 82.2}, "rates": [{"celsius": 25, "barrier_by_ωB97M-V_kJ_per_mol": 59.2, "log10_of_the_rate_per_second_with_1_mol_per_L_of_etchant_with_its_parts_together": {"ωB97M-V": 2.4, "PBE0-D3(BJ)": 1.9, "r²SCAN-D4": 3.1, "LC-ωPBE-D3(BJ)": 2.6, "ωB97M-V in C-PCM": 1.2}}, {"celsius": 80, "barrier_by_ωB97M-V_kJ_per_mol": 61.7, "log10_of_the_rate_per_second_with_1_mol_per_L_of_etchant_with_its_parts_together": {"ωB97M-V": 3.7, "PBE0-D3(BJ)": 3.3, "r²SCAN-D4": 4.4, "LC-ωPBE-D3(BJ)": 3.9, "ωB97M-V in C-PCM": 2.7}}], "another_path": {"mechanism": "associative: the centre takes a new group, and the bond breaks afterwards", "points": ["the reactants' complex", "saddle 1", "intermediate 1", {"point": "saddle 4", "what": "Between the two ends of its descents, Si2–N5 breaks, H16 moves from O1 to O14 and H38 moves from O14 to N5.", "unstable_mode_per_cm": "1022i", "that_mode_mostly_changes": ["O14–H38", "N5–H38"], "free_energy_at_25_C_kJ_per_mol": {"ωB97M-V": 47.1, "PBE0-D3(BJ)": 45.2, "r²SCAN-D4": 38.2, "LC-ωPBE-D3(BJ)": 49.2, "ωB97M-V in C-PCM": 44.8}, "energy_without_thermal_terms_by_ωB97M-V_kJ_per_mol": -26.6, "centre": "Si2", "centre's_charge": 1.84, "centre's_neighbours": [{"atoms": "Si2–N5", "group": "NH₂(Si), which leaves", "length_ang": 1.972, "bond_order": 0.46, "charge": -1.05, "hydrogen_bonds_accepted": 0}, {"atoms": "Si2–O1", "group": "OH", "length_ang": 1.689, "bond_order": 0.67, "charge": -0.9, "hydrogen_bonds_accepted": 1, "angle_from_the_leaving_atom": 90}, {"atoms": "Si2–O3", "group": "OH", "length_ang": 1.691, "bond_order": 0.69, "charge": -0.92, "hydrogen_bonds_accepted": 0, "angle_from_the_leaving_atom": 91}, {"atoms": "Si2–O4", "group": "OH", "length_ang": 1.744, "bond_order": 0.59, "charge": -0.96, "hydrogen_bonds_accepted": 0, "angle_from_the_leaving_atom": 175}, {"atoms": "Si2–O15", "group": "OH", "length_ang": 1.685, "bond_order": 0.67, "charge": -0.91, "hydrogen_bonds_accepted": 0, "angle_from_the_leaving_atom": 85}], "other_changing_bonds": [{"atoms": "N5–H38", "length_ang": 1.255, "bond_order": 0.47}, {"atoms": "O14–H16", "length_ang": 1.804, "bond_order": 0.09}, {"atoms": "O14–H38", "length_ang": 1.266, "bond_order": 0.39}], "other_imaginary_modes_counted_as_real_per_cm": ["22i"]}, "the products' complex"], "barrier_at_25_C_kJ_per_mol": {"ωB97M-V": 67.2, "PBE0-D3(BJ)": 68.4, "r²SCAN-D4": 63.5, "LC-ωPBE-D3(BJ)": 65.7, "ωB97M-V in C-PCM": 78.0}}, "net_reaction": {"about": "That bond's reaction with the neutral reagent, between separate molecules in the continuum with no explicit water, each at 1 mol/L but for water, which is pure. Against eight measured equilibria, ωB97M-V's net reactions are 28 kJ/mol (109%) too favourable for the four in which HF replaces a borate's OH, and 6 (47%) off on average for the rest.", "smiles": "O + O[Si](O)(O)N[SiH3] >> N[SiH3] + O[Si](O)(O)O", "free_energy_at_25_C_kJ_per_mol": {"ωB97M-V": -37.4, "PBE0-D3(BJ)": -35.2, "r²SCAN-D4": -40.4, "LC-ωPBE-D3(BJ)": -33.6, "CCSD(T)": -36.3, "ωB97M-V in C-PCM": -41.5}, "energy_without_thermal_terms_by_ωB97M-V_kJ_per_mol": -22.4}, "starts_in_the_search": 8809, "series": ["Si–NHSiH₃, with NH₂ or OH on the centre, in which what changes is the number of OH groups on the centre", "Si–NHSiH₃, with OH or F on the centre, in which what changes is the number of F groups on the centre", "Si(OH)–NHSiH₃, with OH or NHSiH₃ on the centre, in which what changes is the number of NHSiH₃ groups on the centre", "Si(OH)₃ bound to N, in which what changes is the group that leaves", "Si(OH)₃ bound to SiH₃ through a bridge, in which what changes is the bridge", "Si(OH)₃–NHSiH₃ with each etchant"], "structures_ang": {"the separate cluster": ["O 0.000 -0.064 -2.437", "Si -0.489 0.270 -0.905", "O 0.130 1.678 -0.326", "O -2.114 0.338 -1.137", "N 0.019 -0.865 0.258", "Si 0.918 -0.615 1.723", "H 0.947 -0.204 -2.588", "H -0.049 2.507 -0.793", "H -2.675 0.465 -0.358", "H -0.240 -1.836 0.075", "H 2.266 -0.049 1.460", "H 1.068 -1.937 2.377", "H 0.219 0.311 2.650"], "the reactants' complex": ["O 0.271 -0.551 -2.306", "Si 0.960 0.669 -1.418", "O -0.207 1.838 -1.569", "O 1.313 0.278 0.088", "N 2.436 1.194 -2.168", "Si 3.981 1.289 -1.412", "O 1.230 2.073 1.943", "C -3.682 -1.350 1.715", "N -2.531 -0.841 0.902", "C -2.977 -0.623 -0.513", "C -2.046 0.456 1.477", "C -1.418 -1.847 0.925", "O 2.296 -2.056 0.597", "O 0.199 3.905 0.222", "O 1.476 -2.989 -1.820", "H 0.704 -1.433 -2.216", "H -0.073 2.636 -1.005", "H 0.910 4.517 -0.021", "H 2.400 1.472 -3.149", "H 4.956 1.792 -2.416", "H 4.472 -0.026 -0.916", "H 4.003 2.214 -0.246", "H 1.256 1.336 1.238", "H -4.019 -2.300 1.285", "H -4.487 -0.607 1.682", "H -3.340 -1.497 2.747", "H -3.782 0.121 -0.512", "H -3.338 -1.577 -0.914", "H -2.122 -0.264 -1.096", "H -1.212 0.817 0.866", "H -1.715 0.278 2.507", "H -2.874 1.174 1.460", "H -0.580 -1.451 0.342", "H -1.114 -2.005 1.967", "H -1.788 -2.783 0.488", "H 3.257 -1.955 0.652", "H 1.937 -1.119 0.419", "H 0.557 1.795 2.581", "H 0.592 3.315 0.918", "H 1.854 -2.736 -0.936", "H 2.244 -3.162 -2.384"], "saddle 1": ["O -1.369 -0.860 -2.769", "Si -2.005 -0.412 -1.284", "O -3.603 -0.807 -1.515", "O -1.693 1.220 -1.286", "N -1.039 -1.419 -0.289", "Si -0.061 -2.763 -0.755", "O -0.973 1.019 2.438", "C 2.104 0.757 -1.839", "N 2.417 1.259 -0.461", "C 3.863 1.647 -0.388", "C 1.563 2.453 -0.161", "C 2.137 0.180 0.540", "O -3.418 -1.986 2.168", "O -2.900 0.218 0.900", "O -0.830 -1.663 3.248", "H -1.852 -0.576 -3.557", "H -4.124 -0.636 -0.715", "H -1.969 1.617 -0.445", "H -1.156 -1.301 0.715", "H 0.456 -3.385 0.490", "H 1.101 -2.374 -1.593", "H -0.816 -3.796 -1.514", "H -1.737 0.757 1.811", "H 2.736 -0.115 -2.043", "H 1.046 0.477 -1.877", "H 2.314 1.559 -2.556", "H 4.074 2.013 0.624", "H 4.472 0.762 -0.608", "H 4.051 2.435 -1.126", "H 1.795 2.801 0.852", "H 0.511 2.152 -0.232", "H 1.786 3.236 -0.896", "H 2.769 -0.685 0.306", "H 1.078 -0.092 0.468", "H 2.369 0.564 1.540", "H -0.256 1.310 1.857", "H -3.450 -2.679 1.492", "H -3.639 0.844 0.883", "H -3.273 -1.119 1.650", "H -0.755 -0.711 3.009", "H -1.725 -1.900 2.917"], "intermediate 1": ["O -0.553 3.936 -1.962", "Si -0.227 2.494 -1.120", "O -0.115 3.339 0.450", "O 1.423 2.068 -0.989", "N -1.491 1.478 -0.478", "Si -2.559 0.503 -1.407", "O -0.373 1.601 -2.669", "C -0.333 -3.025 -0.216", "N 0.220 -2.286 0.964", "C -0.905 -1.850 1.854", "C 0.975 -1.079 0.493", "C 1.141 -3.188 1.730", "O 0.916 -0.708 -3.171", "O 0.241 1.873 2.673", "O 2.816 1.857 1.382", "H -0.613 4.705 -1.378", "H 0.655 3.920 0.515", "H 1.734 1.543 -1.740", "H -1.734 1.598 0.503", "H -1.949 -0.711 -2.005", "H -3.275 1.224 -2.494", "H -3.608 0.015 -0.462", "H -0.415 2.172 -3.448", "H -0.891 -3.896 0.148", "H -0.993 -2.350 -0.771", "H 0.504 -3.343 -0.850", "H -1.449 -2.740 2.190", "H -1.566 -1.190 1.282", "H -0.482 -1.315 2.712", "H 0.277 -0.412 -0.025", "H 1.399 -0.573 1.367", "H 1.772 -1.407 -0.183", "H 1.531 -2.635 2.592", "H 0.574 -4.065 2.062", "H 1.961 -3.490 1.068", "H 0.622 -1.318 -2.479", "H 0.419 0.135 -2.985", "H -0.120 0.990 2.505", "H 0.041 2.394 1.845", "H 2.055 1.808 1.996", "H 2.374 1.930 0.503"], "saddle 2": ["O -0.730 -0.822 -1.458", "Si 0.254 -2.059 -0.902", "O 1.370 -1.883 0.370", "O 0.061 -3.599 -1.587", "N -1.026 -2.581 0.448", "Si -2.443 -3.493 -0.055", "O -3.020 0.219 -0.230", "C 1.201 2.251 -1.608", "N 1.246 2.548 -0.138", "C 2.393 1.809 0.482", "C 1.428 4.021 0.070", "C -0.037 2.106 0.500", "O -1.803 -0.681 1.922", "O 0.774 -0.648 2.804", "O 1.521 -1.599 -2.046", "H -1.572 -0.595 -1.012", "H 2.229 -1.579 0.043", "H 0.624 -3.720 -2.365", "H -0.507 -3.152 1.124", "H -2.173 -4.948 -0.152", "H -2.943 -2.985 -1.352", "H -3.521 -3.306 0.955", "H -3.861 -0.251 -0.326", "H 0.354 2.793 -2.045", "H 1.072 1.171 -1.739", "H 2.143 2.584 -2.058", "H 3.321 2.144 0.004", "H 2.242 0.737 0.319", "H 2.411 2.031 1.555", "H 1.462 4.218 1.148", "H 2.369 4.326 -0.404", "H 0.581 4.545 -0.388", "H 0.015 2.324 1.573", "H -0.863 2.657 0.036", "H -0.157 1.032 0.332", "H -1.420 -1.607 1.199", "H -2.403 -1.073 2.572", "H -0.195 -0.572 2.615", "H 1.095 -1.087 1.986", "H 1.171 -1.218 -2.861", "H -2.662 -0.057 0.668"], "intermediate 2": ["O 1.561 -2.494 -2.716", "Si 0.851 -0.993 -2.240", "O -0.689 -1.506 -2.669", "O 1.368 -1.038 -0.669", "N -0.136 0.778 -1.803", "Si -0.555 1.862 -3.154", "O 1.726 -0.009 -3.300", "C -0.372 -0.706 2.852", "N -1.709 -0.551 2.192", "C -2.794 -0.878 3.173", "C -1.797 -1.482 1.020", "C -1.872 0.864 1.723", "O 3.168 1.980 -1.760", "O 3.459 0.367 2.091", "O 1.724 1.326 0.381", "H 2.450 -2.637 -2.361", "H -0.698 -2.426 -2.973", "H 1.428 -0.159 -0.180", "H -0.977 0.504 -1.285", "H 0.596 2.741 -3.433", "H -1.718 2.690 -2.745", "H -0.928 1.066 -4.340", "H 2.333 -0.507 -3.867", "H -0.329 -0.028 3.713", "H 0.406 -0.448 2.125", "H -0.264 -1.747 3.178", "H -2.657 -1.913 3.510", "H -2.718 -0.186 4.020", "H -3.762 -0.764 2.671", "H -0.973 -1.257 0.334", "H -2.764 -1.331 0.526", "H -1.711 -2.511 1.388", "H -1.068 1.090 1.014", "H -2.850 0.959 1.236", "H -1.810 1.528 2.593", "H 2.638 1.831 -0.925", "H 2.769 1.349 -2.390", "H 0.463 1.255 -1.100", "H 4.313 0.759 1.858", "H 1.097 1.862 0.886", "H 2.800 0.762 1.428"], "saddle 3": ["O 1.629 -2.580 -2.630", "Si 0.923 -1.091 -2.222", "O -0.640 -1.538 -2.579", "O 1.380 -0.944 -0.667", "N -0.248 0.941 -1.822", "Si -0.703 1.875 -3.238", "O 1.687 -0.074 -3.312", "C -0.339 -0.779 2.826", "N -1.666 -0.551 2.166", "C -2.768 -0.889 3.123", "C -1.774 -1.422 0.950", "C -1.780 0.888 1.763", "O 3.061 2.024 -1.858", "O 3.355 0.274 2.362", "O 1.916 1.285 0.427", "H 2.525 -2.715 -2.289", "H -0.712 -2.468 -2.840", "H 1.518 -0.024 -0.216", "H -1.046 0.625 -1.267", "H 0.460 2.679 -3.669", "H -1.832 2.797 -2.937", "H -1.137 0.965 -4.321", "H 2.297 -0.539 -3.904", "H -0.282 -0.146 3.719", "H 0.452 -0.511 2.117", "H -0.265 -1.837 3.101", "H -2.666 -1.942 3.412", "H -2.677 -0.241 4.002", "H -3.728 -0.722 2.621", "H -0.942 -1.186 0.279", "H -2.734 -1.221 0.461", "H -1.718 -2.469 1.269", "H -0.966 1.121 1.069", "H -2.751 1.038 1.276", "H -1.703 1.509 2.663", "H 2.634 1.822 -0.973", "H 2.656 1.365 -2.456", "H 0.368 1.450 -1.179", "H 4.207 0.733 2.339", "H 1.199 1.804 0.818", "H 2.810 0.695 1.616"], "the products' complex": ["O 1.074 -0.011 1.289", "Si -0.015 -0.271 2.414", "O -0.084 -1.817 2.990", "O 0.203 0.601 3.804", "N -0.151 -3.675 0.904", "Si -1.708 -3.820 0.146", "O 1.994 -1.872 -0.304", "C -1.154 1.465 -3.417", "N -0.461 1.107 -2.138", "C 1.020 1.075 -2.365", "C -0.928 -0.242 -1.675", "C -0.783 2.132 -1.091", "O 2.252 2.285 1.067", "O 0.944 3.210 3.263", "O -1.515 0.117 1.779", "H 1.499 2.975 2.474", "H -0.147 -2.523 2.289", "H 0.441 1.550 3.680", "H 0.245 -4.545 1.267", "H -1.709 -4.582 -1.134", "H -2.613 -4.514 1.095", "H -2.216 -2.458 -0.133", "H 2.820 -2.184 0.093", "H -2.235 1.485 -3.233", "H -0.909 0.706 -4.170", "H -0.803 2.452 -3.740", "H 1.238 0.320 -3.129", "H 1.341 2.067 -2.703", "H 1.512 0.817 -1.421", "H -0.674 -0.980 -2.445", "H -0.425 -0.476 -0.733", "H -2.013 -0.200 -1.527", "H -1.869 2.146 -0.942", "H -0.275 1.850 -0.163", "H -0.432 3.109 -1.443", "H 1.653 -1.160 0.326", "H 1.812 1.369 1.137", "H 0.580 -3.184 0.371", "H 1.564 3.570 3.914", "H -2.267 -0.022 2.372", "H 3.194 2.130 1.230"], "saddle 4": ["O 1.152 -0.225 2.333", "Si -0.385 -0.907 2.495", "O -0.668 -1.791 3.909", "O -1.042 0.538 3.216", "N 0.247 -2.522 1.557", "Si -0.902 -3.500 0.655", "O 3.206 0.867 -0.307", "C -0.621 -0.105 -2.055", "N -0.708 1.390 -2.130", "C -1.834 1.781 -3.038", "C 0.581 1.939 -2.666", "C -0.954 1.947 -0.760", "O 1.844 2.310 1.784", "O 2.150 -1.611 0.193", "O -1.514 -0.817 1.248", "H 1.734 -0.678 1.680", "H -0.407 -2.722 3.899", "H -0.625 0.782 4.052", "H 0.780 -3.118 2.199", "H -0.305 -4.853 0.473", "H -2.194 -3.681 1.361", "H -1.135 -2.925 -0.686", "H 2.816 -0.032 -0.145", "H -0.427 -0.491 -3.062", "H -1.573 -0.489 -1.674", "H 0.194 -0.375 -1.376", "H -1.637 1.367 -4.034", "H -2.767 1.373 -2.632", "H -1.882 2.876 -3.082", "H 0.742 1.528 -3.670", "H 0.502 3.032 -2.709", "H 1.392 1.638 -1.994", "H -0.134 1.632 -0.106", "H -0.993 3.040 -0.831", "H -1.906 1.552 -0.390", "H 2.770 1.441 0.356", "H 1.479 1.424 2.047", "H 1.169 -2.131 0.800", "H 2.884 -2.234 0.295", "H -2.112 -0.061 1.328", "H 1.081 2.813 1.464"]}, "run_times": ["search by a learned potential (OrbMol-v2) plus a model of solvation (41 atoms): 981 s on 32 vCPUs (AMD EPYC).", "convergence of saddles, with the descents to their ends, by B3LYP-D4 in C-PCM water, in PySCF, 4 runs (41 atoms): 1,157 to 2,582 s each on 16 vCPUs (AMD EPYC, Intel Xeon).", "relaxation of the lowest candidates by B3LYP-D4 in C-PCM water, in PySCF, 5 runs (41 atoms): 324 to 1,455 s each on 16 vCPUs (AMD EPYC, Intel Xeon).", "vibrations by B3LYP-D4 in C-PCM water, in PySCF, 8 runs (41 atoms): 1,529 to 2,516 s each on 32 vCPUs (AMD EPYC, Intel Xeon).", "search by a learned potential (OrbMol-v2) plus a model of solvation, 2 runs (13 to 28 atoms): 157 to 2,044 s each on 16 vCPUs (AMD EPYC).", "relaxation of the lowest candidates by B3LYP-D4 in C-PCM water, in PySCF, 4 runs (3 to 13 atoms): 17 to 172 s each on 4 vCPUs (AMD EPYC).", "vibrations by B3LYP-D4 in C-PCM water, in PySCF, 4 runs (3 to 13 atoms): 7 to 272 s each on 4 vCPUs (AMD EPYC).", "relaxation of the lowest candidates by B3LYP-D4 in C-PCM water, in PySCF (28 atoms): 419 s on 8 vCPUs (AMD EPYC).", "vibrations by B3LYP-D4 in C-PCM water, in PySCF (28 atoms): 659 s on 16 vCPUs (AMD EPYC).", "search by a learned potential (OrbMol-v2) plus a model of solvation, 3 runs (3 to 9 atoms): 10 to 208 s each on 4 vCPUs (AMD EPYC).", "def2-TZVPD single points in PySCF, in four functionals in SMD water, and in ωB97M-V also in C-PCM and a vacuum, 8 runs (41 atoms): 1,555 to 1,951 s each on 8 vCPUs (AMD EPYC).", "def2-TZVPD single points in PySCF, in four functionals in SMD water, and in ωB97M-V also in C-PCM and a vacuum, 5 runs (3 to 28 atoms): 18 to 758 s each on 4 vCPUs (AMD EPYC, Intel Xeon)."]}